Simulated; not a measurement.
{"formula": "RhIn3", "space_group": "Cmcm", "property": "relaxed structure and formation energy", "method": {"name": "r²SCAN", "program": "dft", "known_error": "On alloys and other crystals with few anions or none in our tests, it missed measured formation enthalpies by 0.05 eV per atom and volumes by 1.5% on average. Its competing phases and elements may have used any of our builds. Put on one zero, their energies agreed within 0.13 meV per atom in nine of ten, but about one magnetic run in fifty ended in another state."}, "notes": ["A learned potential took the relaxation's first steps, and DFT finished it. No distortion of lower symmetry was looked for, except any that an order of spins or orbitals brings, so the crystal may be unstable against one.", "The hull is built from a list of measured and predicted phases of these elements, in the same method. Most of those were relaxed by a learned potential and then loosely by DFT, which in a few left the potential's cell as it was.", "In our tests the cohesive energies of 22 transition metals missed by 0.4 eV per atom on average, and a compound carries its elements' errors in proportion.", "The states at the Fermi level are averaged over about 0.1 eV.", "A label such as In1 counts that element's sites, in the structure's order.", "The formation energy is relative to fcc Rh and tetragonal In."], "values": {"formation_energy_eV_per_atom": -0.352, "energy_above_hull_meV_per_atom": 40, "cohesive_energy_eV_per_atom": 3.51, "band_gap_eV": 0.0, "states_at_fermi_level_per_eV_per_atom": 0.32, "unenhanced_sommerfeld_coefficient_mJ_per_K2_per_mol_of_atoms": 0.75, "density_g_per_cm3": 8.98, "volume_Å3_per_atom": 20.68, "magnetic_order": "none", "dimensions_of_bonding": 3, "is_polar": false, "nearest_neighbours_Å": {"Rh–In": 2.75}, "neighbours": {"Rh": "9 In at 2.75 to 2.91 Å", "In1": "3 Rh (1 at 2.80 and 2 at 2.82 Å) and 10 In (4 at 3.25, 4 at 3.39 and 2 at 3.42 Å)", "In2": "3 Rh (2 at 2.75 and 1 at 2.91 Å) and 9 In at 2.92 to 3.52 Å"}, "shortest_distances_of_other_pairs_Å": {"Rh–Rh": 3.86}, "lowest_mixture_of_other_formulas": [{"formula": "Rh2In9", "space_group": "P2_1/c", "share_of_atoms": 0.55, "formation_energy_eV_per_atom": -0.286, "structure_is_by_analogy": true}, {"formula": "RhIn2", "space_group": "Fddd", "share_of_atoms": 0.45, "formation_energy_eV_per_atom": -0.417, "structure_is_by_analogy": true}], "energy_above_that_mixture_meV_per_atom": -7}, "structure": {"cell": {"a": 3.863, "b": 9.721, "c": 8.812}, "sites": [["Rh", "4c", 0, 0.2327, 0.25], ["In", "4c", 0, 0.9447, 0.25], ["In", "8f", 0, 0.3569, 0.5504]], "relaxed_in": "r²SCAN", "before_relaxation": {"source": "a calculated one from the Alexandria database", "space_group": "Cmcm", "cell": {"a": 3.869, "b": 9.863, "c": 8.902}, "sites": [["Rh", "4c", 0, 0.2321, 0.25], ["In", "4c", 0, 0.9437, 0.25], ["In", "8f", 0, 0.3576, 0.5495]]}}, "notes_on_the_results": {"notes": ["The crystal lies 40 meV per atom above another structure of this formula, one from the Materials Project in space group P4_2/mnm. That structure has a formation energy of −0.392 eV per atom and 22.2 Å³ per atom, and is listed with 16 atoms in its primitive cell. On its own mesh of k-points, that structure's gap is zero in r²SCAN. The Materials Project or the COD lists a sample in that space group.", "The relaxed crystal is itself among the listed phases, one built by analogy with a form of RhGa₃.", "No moments survive from a start with parallel spins."]}, "run_times": {"relaxation_and_ground_state": ["The learned potential PET-MAD, first guess at the structure, which DFT may not use (8 atoms): 9 s on 4 vCPUs (AMD EPYC).", "r²SCAN single point, 4 runs (8 atoms): from 11 s (192 k-points, spin-polarised, light settings) to 25 s (600 k-points) on 4 vCPUs, summing to 67 s.", "r²SCAN relaxation (8 atoms, 240 k-points, 6 steps): 8 s on 16 vCPUs (Intel Xeon).", "r²SCAN single point with band energies (8 atoms, 240 k-points, bands at 238 k-points): 19 s on 16 vCPUs (AMD EPYC).", "Together these used 12 vCPU-minutes."]}}